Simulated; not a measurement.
{"formula": "ZrTiMoPt", "space_group": "F-43m", "property": "plasma frequency and Fermi velocity", "method": {"name": "r²SCAN", "program": "The DFT code and BoltzTraP2 26.3.1", "known_error": "In our tests on 28 metals, its plasma frequencies missed the measured ones by 13% in the median and were mostly too high, most of all in the magnets Fe and FeSn, at 1.7 and 2.6 times the measured."}, "notes": ["BoltzTraP2 interpolated the bands from 680 irreducible k-points. The sums over the Fermi surface are at 300 K, without spin–orbit coupling. The plasma frequency is Drude's, unscreened. All electrons are taken to have one mean free path λ, which isn't calculated. Correlations that make electrons heavier are left out."], "values": {"plasma_frequency_eV": 3.4, "rms_fermi_velocity_1e5_m_per_s": 4.14, "resistivity_times_mean_free_path_1e-16_ohm_m2": 18.7}, "structure": {"cell": {"a": 6.458}, "sites": [["Zr", "4a", 0, 0, 0], ["Ti", "4b", 0.5, 0.5, 0.5], ["Mo", "4c", 0.25, 0.25, 0.25], ["Pt", "4d", 0.75, 0.75, 0.75]], "relaxed_in": "r²SCAN", "starting_structure": "a calculated one from the Alexandria database"}, "ground_state": {"method": "r²SCAN", "program": "dft", "energy_above_hull_meV_per_atom": 88, "magnetic_order": "none"}, "notes_on_the_results": {"notes": ["On their own k-mesh, these sums have 0.43 states per eV and atom at the Fermi level."]}, "run_times": {"this_property": ["r²SCAN single point with band energies, 7 runs (4 atoms, 9×9×9 k-mesh): from 6 s (bands at 47 k-points) to 27 s (bands at 320 k-points) on 4 vCPUs, summing to 89 s.", "BoltzTraP2, band interpolation and Boltzmann transport, 4 runs (4 atoms, 4 bands): from 5 s (47 irreducible k-points) to 12 s (680 irreducible k-points) on 4 vCPUs (Intel Xeon), summing to 32 s.", "Together these used 8.1 vCPU-minutes."]}}